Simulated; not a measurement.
{"formula": "TbNbO4", "space_group": "C2/c", "property": "surface energy and band edges", "of": {"face": "(1 1 -1)", "termination": "O, with Tb at 0.20 Å beneath it as cut"}, "method": {"name": "r²SCAN on a slab, with HSE06 for the band edges that are marked so", "program": "our DFT code", "known_error": "In our tests on ten faces, ionisation energies were on average 0.4 eV off in HSE06 and 0.8 in r²SCAN, and up to 1.1 and 1.7 too low (MgO), and seven faces' affinities 0.3 and 0.4 eV off on average, and up to 0.9 and 1.2; the surface energy is untested."}, "notes": ["The cut breaks 18.6 Tb–O (2.33 to 2.38 Å) and 6.2 Nb–O (2.48 Å) bonds per nm², for the two new faces together.", "The band edges leave out the 4f levels of Tb, which may really lie in the gap and set the ionisation energy or the affinity.", "The slab is bare and stoichiometric. A learned potential (PET-OMat) chose its cut and starting positions, from which r²SCAN relaxed it, with its middle held. A reconstruction may have been missed.", "The remaining notes are on the crystal's structure and ground state.", "Tb is calculated as trivalent, with its 4f electrons held in the core, so their moment and levels are left out. Its PAW file is pslibrary's, regenerated with an added f projector that was set by agreement with VASP.", "Tb's filled 4f level can really lie above the anions' bands, and narrow the gap greatly.", "The gap in r²SCAN is usually too narrow, unless a real 4f level lies inside it."], "caution": "Some of these results are doubtful; see the notes after them.", "values": {"surface_energy_J_per_m2": 1.32, "ionisation_energy_eV": 5.88, "electron_affinity_eV": 1.72, "ionisation_energy_hse06_eV": 6.59, "electron_affinity_hse06_eV": 1.35, "gap_at_face_eV": 4.16, "tensile_surface_stress_averaged_over_directions_N_per_m": 0.9, "outer_atoms_move_out_from_slab_middle_A": {"O": 0.08}}, "structure": {"cell": {"a": 7.106, "b": 11.018, "c": 5.104, "beta": 131.81}, "sites": [["Tb", "4e", 0, 0.1284, 0.25], ["Nb", "4e", 0, 0.6081, 0.25], ["O", "8f", 0.1593, 0.2898, 0.6612], ["O", "8f", 0.2466, 0.4675, 0.1997]], "relaxed_in": "r²SCAN", "starting_structure": "a calculated one from the Materials Project", "slab": {"atoms": 60, "thickness_A": 23.1, "surface_cell": {"a": 5.31, "b": 6.56, "gamma": 112.2}}}, "ground_state": {"method": "r²SCAN", "program": "our DFT code", "energy_above_hull_meV_per_atom": 0, "magnetic_order_without_4f_moments": "none"}, "notes_on_the_results": {"notes": ["The surface stress isn't converged with thickness: a thinner slab gives 1.3 N/m."]}, "run_times": {"this_property": ["The learned potential PET-OMat, first guess at the structure, which DFT may not use (12 atoms): 10 s on 4 vCPUs (AMD EPYC).", "The learned potential PET-OMat, screening and relaxations of candidate slabs, 3 runs (at most 128 atoms): from 73 s (1 face) to 7.2 min (14 faces) on 16 vCPUs, summing to 10 min.", "Our DFT code, r²SCAN relaxation in a fixed cell, 6 runs (cell with vacuum): from 22 s (24 atoms, 16 k-points, 5 steps) to 45 s (36 atoms, 16 k-points, 7 steps) on 16 vCPUs (Intel Xeon), summing to 3.6 min.", "Our DFT code, r²SCAN single point, 7 runs: from 15 s (12 atoms, 80 k-points) to 39 s (36 atoms, 6 k-points, cell with vacuum) on 4 vCPUs (Intel Xeon), summing to 3.0 min.", "Our DFT code, r²SCAN single point, 5 runs (16 k-points, cell with vacuum): from 9 s (36 atoms) to 43 s (60 atoms) on 16 vCPUs, summing to 1.9 min.", "Our DFT code, r²SCAN single point with band energies, 3 runs (16 k-points, cell with vacuum): from 33 s to 65 s (both of those: 60 atoms, bands at 29 k-points) on 16 vCPUs, summing to 2.4 min.", "Our DFT code, r²SCAN single point with band energies, 2 runs (12 atoms, 45 k-points, bands at 1 k-point): 9 to 10 s each on 4 vCPUs (Intel Xeon).", "Our DFT code, HSE06 single point with band energies (12 atoms, 45 k-points, bands at 6 k-points): 55 s on 16 vCPUs (Intel Xeon).", "Our DFT code, HSE06 single point, 3 runs (cell with vacuum): from 2.2 min (24 atoms, 9 k-points) to 6.2 min (36 atoms, 6 k-points) on 16 vCPUs (Intel Xeon), summing to 14 min.", "Together these used 8.9 vCPU-hours.", "These runs were for 3 cuts of its faces together."]}}